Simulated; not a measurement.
{"formula": "Nb4AlC3", "space_group": "P6_3/mmc", "property": "the elastic constants, and the bulk, shear and Young's moduli", "method": {"name": "small strains, starting from the crystal as relaxed in revTPSS", "program": "VASP 6.6.1", "run_in": "revTPSS", "as_run": ["VASP strained the relaxed crystal, in revTPSS."], "in_general": "The cell is strained slightly along each independent direction, its atoms are relaxed, and the elastic constants are read from the stresses, in the ground state's own method and magnetic order. The moduli are Hill's means for a dense polycrystal at 0 K. They say how a perfect crystal gives at first, and nothing of when it yields or breaks. Our DFT code, VASP or ABINIT gives the forces and stresses, and our own scripts fit the constants to them. Outside our DFT code they also relax the atoms, and they correct VASP's stress for its cutoff."}, "notes": ["VASP strained the relaxed crystal, in revTPSS."], "caution": "Some of these results are doubtful; see the notes after them.", "structure": {"cell": {"a": 3.131, "c": 24.235}, "sites": [["Nb", "4e", 0, 0, 0.157], ["Nb", "4f", "1/3", "2/3", 0.0551], ["Al", "2c", "1/3", "2/3", 0.25], ["C", "2a", 0, 0, 0], ["C", "4f", "1/3", "2/3", 0.6083]], "relaxed_in": "revTPSS", "starting_structure": "a calculated one from the Materials Project"}, "values": {"bulk_modulus_in_GPa": 227, "shear_modulus_in_GPa": 155, "Young's_modulus_in_GPa": 378}, "notes_on_the_results": {"notes": ["Elastic constants in GPa (atoms relaxed under strains of about 2%, x along a and y in the plane of a and b): C₁₁ = 441, C₁₂ = 129, C₁₃ = 137, C₃₃ = 361, C₄₄ = 172.", "A polycrystal, by Hill's mean: bulk modulus 227 GPa, shear modulus 155 GPa, Young's modulus 378 GPa, Poisson's ratio 0.22.", "A strain moves atoms by up to 0.07 Å, so a constant may depend on the strain's size."]}, "run_times": {"this_calculation": ["The learned potential PET-OMat, finite-difference Hessian to precondition DFT's relaxation, 5 runs (16 atoms): 9 to 12 s each on 4 vCPUs (AMD EPYC), summing to 53 s.", "VASP, revTPSS relaxation in a fixed cell for the elastic constants, 3 runs (16 atoms, 972 k-points): from 7.6 min (2 steps) to 16 min (4 steps) on 16 vCPUs (Intel Xeon), summing to 37 min.", "VASP, revTPSS relaxation in a fixed cell for the elastic constants, 2 runs (16 atoms, 972 k-points, 4 steps): 41 to 60 min each on 32 vCPUs.", "VASP, revTPSS single point for the elastic constants (16 atoms, 972 k-points): 7.1 min on 16 vCPUs (Intel Xeon).", "Together these used 66 vCPU-hours."]}}